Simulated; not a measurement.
{"formula": "La5Ge2C2", "space_group": "Pbam", "property": "surface energy and work function", "of": {"face": "(0 1 0)", "termination": "La, with Ge at 0.51 Å beneath it as cut"}, "method": {"name": "r²SCAN on a slab", "program": "dft", "known_error": "In our r²SCAN tests on four faces of Fe and Ni, work functions were 0.25 to 1.0 eV too low, and Fe's mean surface energy matched measurement; other magnets' are untested."}, "notes": ["The slab was started in the crystal's magnetic order, and no other was tried at the face.", "The surface stress is rough: in our test on one face of a metal, it went from 0.8 to 1.9 N/m with the mesh and the thickness.", "The cut breaks 16.8 La–Ge (3.20 to 3.60 Å) and 16.8 La–La (3.88 to 4.03 Å) bonds per nm², for the two new faces together.", "The slab is bare and stoichiometric. A learned potential (PET-OMat) chose its cut and starting positions, from which r²SCAN relaxed it, with its middle held. A reconstruction may have been missed, and no other thickness was tried.", "The remaining notes are on the crystal's structure and ground state.", "r²SCAN can give a metal moments that are too large, or that the real one lacks, and can choose the wrong order."], "caution": "The crystal's structure or ground state is in some doubt; see the notes after the results.", "values": {"surface_energy_J_per_m2": 0.92, "work_function_eV": 2.18, "tensile_surface_stress_averaged_over_directions_N_per_m": 0.2, "outer_atoms_move_out_from_slab_middle_A": {"La": -0.1}}, "structure": {"cell": {"a": 8.242, "b": 12.995, "c": 4.321}, "sites": [["La", "2a", 0, 0, 0], ["La", "4g", 0.1768, 0.289, 0], ["La", "4h", 0.1648, 0.5623, 0.5], ["Ge", "4h", 0.0417, 0.8281, 0.5], ["C", "4g", 0.0422, 0.4542, 0]], "relaxed_in": "r²SCAN", "starting_structure": "a measured one from the Crystallography Open Database", "slab": {"atoms": 18, "thickness_A": 13.0, "surface_cell": {"a": 4.32, "b": 8.24, "gamma": 90.0}}}, "ground_state": {"method": "r²SCAN", "program": "dft", "energy_above_hull_meV_per_atom": 0, "magnetic_order": "antiferromagnetic"}, "notes_on_the_results": {"notes": ["The remaining notes are on the crystal's structure and ground state.", "Its volume ends 6% smaller and its cell's a ends 7% shorter than in the measured structure from which it began, which is beyond the usual error."]}, "run_times": {"this_property": ["The learned potential PET-OMat, first guess at the structure, which DFT may not use (18 atoms): 11 s on 4 vCPUs (AMD EPYC).", "The learned potential PET-OMat, screening and relaxations of candidate slabs, 4 runs: from 47 s (at most 96 atoms, 1 face) to 4.8 min (at most 96 atoms, 14 faces) on 16 vCPUs (Intel Xeon), summing to 10 min.", "r²SCAN relaxation in a fixed cell, 4 runs (spin-polarised, cell with vacuum): from 3.7 min (18 atoms, 45 k-points, 7 steps) to 19 min (36 atoms, 27 k-points, 9 steps) on 16 vCPUs, summing to 37 min.", "r²SCAN single point, 7 runs (spin-polarised): from 2.6 min (18 atoms, 455 k-points) to 18 min (36 atoms, 52 k-points, cell with vacuum) on 16 vCPUs (Intel Xeon), summing to 55 min.", "Together these used 27 vCPU-hours.", "These runs were for 4 cuts of its faces together."]}}